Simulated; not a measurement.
{"formula": "Na3DyCl6", "space_group": "P2_1/c", "property": "electric field gradients and quadrupole couplings", "method": {"name": "r²SCAN+rVV10", "program": "our DFT code", "known_error": "In our tests on 74 crystals, 83 quadrupole couplings of various elements lay typically 10% from the measured ones, and within 25% four times in five, though small ones can be far off."}, "notes": ["The gradients are for atoms at rest. Vzz is the tensor's principal value of largest size. A coupling is the size of eQVzz/h, for the isotope's tabulated quadrupole moment Q (Stone, IAEA, INDC(NDS)-0833, 2021). A site's number counts its element's sites in the structure's order.", "Any hyperfine field from the 4f moments of Dy is left out.", "The remaining notes are on the crystal's structure and ground state.", "Dy is calculated as trivalent, with its 4f electrons held in the core, so their moment and levels are left out. Its PAW file is pslibrary's, regenerated with an added f projector that was set by agreement with VASP.", "The gap in r²SCAN+rVV10 is usually too narrow, but the 4f levels that are left out, above all Pr's and Tb's, can really lie inside a wide gap, and make the real one narrower still."], "caution": "Some of these results are doubtful; see the notes after them.", "values": {"sites": {"Na1": {"Vzz_1e21_V_per_m2": 0.38, "asymmetry": 0.28, "isotope": "23Na", "quadrupole_coupling_size_MHz": 0.954, "highest_NQR_line_MHz": 0.484}, "Na2": {"Vzz_1e21_V_per_m2": -0.56, "asymmetry": 0.81, "isotope": "23Na", "quadrupole_coupling_size_MHz": 1.4, "highest_NQR_line_MHz": 0.775}, "Dy": {"Vzz_1e21_V_per_m2": null}, "Cl1": {"Vzz_1e21_V_per_m2": 2.47, "asymmetry": 0.39, "Vzz_axis": "at 13° to its shortest bond (to Dy)", "isotope": "35Cl", "quadrupole_coupling_size_MHz": 4.89, "highest_NQR_line_MHz": 2.51}, "Cl2": {"Vzz_1e21_V_per_m2": 3.69, "asymmetry": 0.46, "Vzz_axis": "towards a neighbouring Dy", "isotope": "35Cl", "quadrupole_coupling_size_MHz": 7.28, "highest_NQR_line_MHz": 3.77}, "Cl3": {"Vzz_1e21_V_per_m2": -3.08, "asymmetry": 0.84, "Vzz_axis": "at 82° to its shortest bond (to Dy)", "isotope": "35Cl", "quadrupole_coupling_size_MHz": 6.09, "highest_NQR_line_MHz": 3.38}}}, "structure": {"cell": {"a": 6.7, "b": 7.226, "c": 11.932, "beta": 122.89}, "sites": [["Na", "2a", 0, 0, 0], ["Na", "4e", 0.2077, 0.0882, 0.7418], ["Dy", "2d", 0.5, 0, 0.5], ["Cl", "4e", 0.1114, 0.1802, 0.4313], ["Cl", "4e", 0.2518, 0.6917, 0.4205], ["Cl", "4e", 0.4052, 0.0625, 0.2576]], "relaxed_in": "r²SCAN+rVV10", "starting_structure": "a measured one from the Crystallography Open Database"}, "ground_state": {"method": "r²SCAN+rVV10", "program": "our DFT code", "energy_above_hull_meV_per_atom": 7, "magnetic_order_without_4f_moments": "none"}, "notes_on_the_results": {"notes": ["In 10²¹ V/m², Vzz comes out as −2.59 (asymmetry 0.77) at Dy. That isn't given as a value, since the 4f electrons are frozen as a round shell, which leaves out their own gradient.", "By Löwdin's projections, Cl1's p orbital along the axis of Vzz holds 1.82 electrons, and the two across it 1.89 each on average; Cl2's p orbital along the axis of Vzz holds 1.82 electrons, and the two across it 1.90 each on average; Cl3's p orbital along the axis of Vzz holds 1.91 electrons, and the two across it 1.85 each on average. These counts move charge from anions to cations, so they compare only between sites with like neighbours, and to about 0.03 electron. In our tests an imbalance of under 0.2 electron followed the gradient poorly.", "Where the asymmetry is near 1, Vzz's sign and axis say little."]}, "run_times": {"this_property": ["Our DFT code, r²SCAN+rVV10 single point with electric field gradients (20 atoms, 90 k-points): 16 s on 16 vCPUs (AMD EPYC).", "Our DFT code, r²SCAN+rVV10 single point (20 atoms, 90 k-points): 17 s on 16 vCPUs (AMD EPYC).", "Together these used 8.8 vCPU-minutes."]}}